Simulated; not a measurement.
{"formula": "W4Mn", "space_group": "I4/m", "property": "magnetocrystalline anisotropy and orbital moments", "method": {"name": "r²SCAN with spin–orbit coupling, in the projected form, by second variation, summed by tetrahedra", "program": "dft", "known_error": "On 20 ferromagnetic metals in our tests, given their measured structures and orders, it had the measured easy direction for 16 and the anisotropy constant within a factor of two for 10, but another order can reverse its sign. r²SCAN has no unique form for spins that can tilt. On 60 random magnets with small cells, in the DFT code but with smearing, older PAW data and coarser k-meshes, the spin–orbit part in its multicollinear form, which we trust less, differed from the projected form's by a median of 21%, and had the other sign for 6. In the projected form, second variation came within 10% of self-consistent runs for 56 of the 58 of those that had both."}, "notes": ["With so heavy an element, second variation can be a third off a self-consistent result.", "The anisotropy is for 0 K, and includes the dipolar energy. We haven't tested the orbital moments against measurements.", "The remaining notes are on the crystal's structure and ground state.", "r²SCAN can give a metal moments that are too large, or that the real one lacks, and can choose the wrong order."], "values": {"anisotropy_constant_MJ_per_m3": -17.6, "anisotropy_energy_meV_per_magnetic_atom": -8.4, "easy_plane_at_right_angles_to": "c", "direction_is_clear_of_the_k_point_error": true, "orbital_moments_μB": {"spins along c": {"W": -0.004, "Mn": 0.078}, "spins along a": {"W": 0.001, "Mn": 0.094}}}, "structure": {"cell": {"a": 6.965, "c": 3.164}, "sites": [["W", "8h", 0.1994, 0.3963, 0], ["Mn", "2a", 0, 0, 0]], "relaxed_in": "r²SCAN", "starting_structure": "a calculated one from the Alexandria database"}, "ground_state": {"method": "r²SCAN", "program": "dft", "energy_above_hull_meV_per_atom": 136, "magnetic_order": "antiferromagnetic"}, "notes_on_the_results": {"notes": ["In the calculated order, spins are parallel out to 3.16 Å, and opposed in all of the Mn–Mn pairs at 5.17 Å and in none at 6.33 Å. The real crystal's pattern can be another.", "Spin–orbit coupling is added to the collinear state by second variation. In r²SCAN the spin moments within atomic spheres are W ±0.19, Mn ±3.04 μB.", "The spins lie in the plane at right angles to c. Along c they cost 8.42 meV per magnetic atom more, so K = −17.58 MJ/m³, to within about 0.78 from the k-points and how they are summed.", "In meV per magnetic atom, the energy along a less that along c is made of −7.72 from spin–orbit coupling in second variation with smearing, −0.75 from removing the smearing and +0.04 from the dipolar fields between the atoms (without a sample's shape). Half the change in each element's spin–orbit energy is W −7.48, Mn −0.20. That splits what two elements cause together equally between them, and would add up to the first part if second order were exact.", "Orbital moments are means over a site's atoms, projected on orthogonalised (Löwdin) atomic orbitals, in second variation, and positive where parallel to the atom's spin.", "The dipolar part is summed over the spin density of the run without spin–orbit coupling. It leaves out each atom's field on itself, taking an atom to be all the points that lie nearest to it.", "In its projected form, r²SCAN sees the spin density only along the direction that is being tested, so a tilt of the spins away from that direction has no exchange field.", "The finest k-mesh has 2,048 points. The directions' energies are summed on it by tetrahedra, which have no smearing but converge more slowly with the k-mesh. The density, the spin and orbital moments and the elements' shares have a Gaussian smearing of 0.1 eV. The PAW data and the cutoff, of 528 eV, are the defaults of the DFT code."]}, "run_times": {"this_property": ["r²SCAN single point (10 atoms, 256 k-points, spin-polarised): 8 s on 4 vCPUs (Intel Xeon).", "NumPy and SciPy, dipolar sum over the spin density: 2 s on 4 vCPUs (Intel Xeon).", "r²SCAN single point with force-theorem magnetic anisotropy, continued from the converged state (10 atoms, 256 k-points, 2,048-point k-mesh for the non-self-consistent bands, spin-polarised): 3.8 min on 4 vCPUs (Intel Xeon).", "Together these used 16 vCPU-minutes."]}}